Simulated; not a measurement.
{"formula": "La6P5", "space_group": "C2/m", "property": "magnetic moments under pressure", "method": {"name": "r²SCAN+rVV10, from cells of slightly less and more volume with the shape and atoms relaxed, at 0 K", "program": "dft", "known_error": "In our tests of r²SCAN on three strongly magnetic metals, the net moment's fall with pressure was within 12% of the measured one in two of them, but three times too small in YFe₂, and in 29 crystals whose d ln m/d ln V was 1 or more, another meta-GGA found no magnetic order in half, and typically differed by a factor of two in the rest."}, "notes": ["The remaining notes are on the crystal's structure and ground state.", "r²SCAN+rVV10 can give a metal moments that are too large, or that the real one lacks, and can choose the wrong order."], "caution": "The crystal's structure or ground state is in some doubt; see the notes after the results.", "structure": {"cell": {"a": 7.364, "b": 12.74, "c": 7.364, "beta": 109.51}, "sites": [["La", "4i", 0.2402, 0, 0.7585], ["La", "8j", 0.2421, 0.1727, 0.2449], ["P", "2a", 0, 0, 0], ["P", "4g", 0, 0.334, 0], ["P", "4h", 0, 0.1666, 0.5]], "relaxed_in": "r²SCAN+rVV10", "starting_structure": "a calculated one from the Alexandria database"}, "values": {"log_moment_slope_with_log_volume": -0.14, "hydrostatic_bulk_modulus_GPa": 62.1}, "ground_state": {"method": "r²SCAN+rVV10", "program": "dft", "energy_above_hull_meV_per_atom": 0, "magnetic_order": "ferromagnetic", "kind_of_order_is_decided_in_this_method": false}, "notes_on_the_results": {"notes": ["With 2% less and more volume (steps of 0.02 in ln V), and the shape and atoms relaxed, in the same magnetic order, the pressure changes by +1.29 and −1.20 GPa, which is a bulk modulus of 62.1 GPa. Each 1% of volume changes a by 0.34%, b by 0.34% and c by 0.32%, and the angles too.", "The integral of the spin density's size, which is 0.10 μB per atom, changes by +0.22% when squeezed and by −0.32% when stretched, so d ln m/d ln V is −0.14. The net moment changes by +0.002 and −0.003 μB per formula unit.", "The remaining notes are on the crystal's structure and ground state.", "The magnetic order is undecided, since a rougher run with opposed spins, which are slight within the atomic spheres, ended near or below parallel spins and wasn't followed up."]}, "run_times": {"this_property": ["r²SCAN+rVV10 relaxation in a fixed cell, 7 runs (11 atoms, 256 k-points, spin-polarised): from 32 s (1 step) to 3.0 min (4 steps) on 16 vCPUs (AMD EPYC), summing to 9.8 min."]}}